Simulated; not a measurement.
{"formula": "CaCoAgGe", "space_group": "P4/nmm", "property": "magnetic ordering temperature, exchange couplings and magnons", "method": {"name": "r²SCAN linear response, with a classical Monte Carlo", "program": "The DFT code and UppASD 6.0.2"}, "notes": ["The spins are turned slightly, with all the electrons free to relax, and the energy is mapped on E = −Σ J e·e over pairs of unit vectors, so a positive J favours parallel spins.", "The response is on a k-mesh of 845 points, with 92 empty bands and a smearing of 0.1 eV.", "The model leaves out anisotropy, which can hold a collinear order against a small gain.", "The Curie–Weiss temperature is much rougher than an ordering temperature, and can have the wrong sign where couplings compete.", "A coupling's neighbours are the number of such pairs that an atom of its first site has, on average.", "The remaining notes are on the crystal's structure and ground state.", "r²SCAN puts the magnetic metals Cr, Fe and Co too low in energy beside many of their compounds, so one that has been made can seem unstable, most of all where that element is among its competing phases."], "caution": "Some of these results are doubtful; see the notes after them.", "values": {"neel_temperature_K": null, "mean_field_temperature_K": 40, "curie_weiss_temperature_K": -148, "model_keeps_the_order": false, "magnon_bandwidth_meV": null, "mean_spins_with_what_they_induce_μB": {"Co": 0.23}, "chief_couplings": [{"pair": "Co–Co", "distance_Å": 2.76, "neighbours": 4, "spins": "opposed", "J_meV": -5.35}, {"pair": "Co–Co", "distance_Å": 3.9, "neighbours": 4, "spins": "parallel", "J_meV": -2.28}, {"pair": "Co–Co", "distance_Å": 5.52, "neighbours": 4, "spins": "parallel", "J_meV": -1.08}, {"pair": "Co–Co", "distance_Å": 6.17, "neighbours": 8, "spins": "opposed", "J_meV": -0.22}, {"pair": "Co–Co", "distance_Å": 8.28, "neighbours": 4, "spins": "opposed", "J_meV": -0.34}, {"pair": "Co–Co", "distance_Å": 10.59, "neighbours": 8, "spins": "opposed", "J_meV": 0.03}]}, "structure": {"origin_choice": 2, "cell": {"a": 3.901, "c": 10.22}, "sites": [["Ca", "2c", 0.25, 0.25, 0.2471], ["Co", "2a", 0.75, 0.25, 0], ["Ag", "2b", 0.75, 0.25, 0.5], ["Ge", "2c", 0.25, 0.25, 0.8785]], "relaxed_in": "r²SCAN", "starting_structure": "a calculated one from the Alexandria database"}, "ground_state": {"method": "r²SCAN", "program": "dft", "energy_above_hull_meV_per_atom": 130, "magnetic_order": "antiferromagnetic", "kind_of_order_is_decided_in_this_method": false}, "notes_on_the_results": {"notes": ["With all its spins parallel, the crystal lies 0.22 meV per spin above this order in r²SCAN, which is far less than in the model. So its spins don't follow the model, and none of these values can be relied on.", "In this calculation it is a metal.", "All of one atom's couplings add up to: Co +10.4 meV. In such a sum each counts as positive where it favours this order. The model fades them out between 7 and 14 Å, and each sum is of the faded ones, though the chief couplings are given whole. In the model, parallel spins lie 24 meV per spin above this order, with the structure held.", "Cooled in UppASD, the model ends in another collinear order, 0.01 meV per spin below this order. That gain is 0.1% of the cooled state's energy. In that state the Co–Co pairs at 10.59 Å that are opposed in this order have a mean cosine of +1.00, and the Co–Co pairs at 10.94 Å that are parallel in this order have a mean cosine of −1.00.", "In a classical Monte Carlo (UppASD) the cooled state orders at 6.3 K, against 40 K in mean field. Since that state isn't the collinear order that was calculated, only the mean-field figure, which is nearly the same for both, is given as a value. In two directions or three the order has next to no stiffness against a slow twist, since its couplings are weak there, or cancel. The Monte Carlo's figure then rests on what little holds the order together, and on the shape of the sample that was simulated, so it isn't given as a value. Whether and where the real crystal orders would also depend on quantum fluctuations and on the anisotropy, which is left out.", "The remaining notes are on the crystal's structure and ground state.", "The magnetic order is undecided, since the lowest states are too close to rank with confidence. DFT often gives a metal weak moments that the real one lacks, so this one's may not be real."]}, "run_times": {"this_property": ["r²SCAN single point (8 atoms, 100 k-points, spin-polarised, light settings): 15 s on 4 vCPUs (Intel Xeon).", "r²SCAN single point with exchange couplings (8 atoms, 845 k-points, spin-polarised): 19 min on 16 vCPUs (Intel Xeon).", "UppASD, classical Heisenberg Monte Carlo temperature scan with the model's ground state and spin waves (2 spins and 154 couplings per cell, supercells of some thousands of spins): 39 s on 16 vCPUs (Intel Xeon).", "Together these used 5.4 vCPU-hours."]}}